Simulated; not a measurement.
{"formula": "Cs3ZnCl5", "space_group": "I4/mcm", "property": "Seebeck coefficient against doping and temperature", "of": {"carriers": "electrons"}, "method": {"name": "Boltzmann equation at a constant relaxation time, on r²SCAN's bands with spin–orbit coupling and without rVV10", "program": "The DFT code and BoltzTraP2 26.3.1", "known_error": "In our only tests with gaps over 1 eV in r²SCAN, on three oxides and TiCoSb, whose gaps reach 2.2 eV, it fell short of all 14 measured coefficients, typically by a third."}, "notes": ["BoltzTraP2 interpolated the bands from 68 k-points that symmetry leaves distinct, and misses further points near the edges by about 2 meV.", "Each mass is that of one parabolic band with as many electrons and the same conductivity or Seebeck coefficient.", "The values without an axis are for grains of all orientations side by side.", "While one sign of carrier conducts, the coefficient depends on how the relaxation time changes with energy, and not on its length. The second set of values has scattering in proportion to the density of states, which in doped crystals missed measurements by more, nearly always falling short, and sometimes had the wrong sign.", "The highest power factor is sought among the dopings of 10¹⁷ to 10²¹ per cm³ that give the coefficient the carriers' own sign, and leave the Fermi level within 0.5 eV of the gap.", "Doping only moves the Fermi level in the static crystal's bands, which is crude at 10²¹ per cm³. Phonon drag and polarons are left out, and whether the crystal can be so doped or so heated isn't calculated.", "The remaining notes are on the crystal's structure and ground state.", "The gap of a halide in r²SCAN+rVV10 is typically 25 to 35% too narrow, by our tests."], "caution": "Some of these results are doubtful; see the notes after them.", "values": {"net_doping_per_cm3": [1e+18, 1e+19, 1e+20, 1e+21], "seebeck_coefficient_microvolt_per_K": {"300 K": [-393, -204, -64, null], "600 K": [-484, -289, -118, null], "900 K": [-538, -341, -158, null]}, "seebeck_coefficient_with_scattering_by_density_of_states_microvolt_per_K": {"300 K": [-342, -159, -37, null], "600 K": [-431, -238, -75, null], "900 K": [-482, -286, -106, null]}, "seebeck_coefficient_by_axis_microvolt_per_K": {"a": {"300 K": [-393, -203, -64, null], "600 K": [-484, -288, -117, null], "900 K": [-537, -340, -158, null]}, "c": {"300 K": [-393, -204, -65, null], "600 K": [-485, -290, -118, null], "900 K": [-539, -342, -160, null]}}, "conductivity_over_relaxation_time_1e18_per_ohm_m_s": {"300 K": [0.06, 0.59, 5.4, null], "600 K": [0.056, 0.56, 5.2, null], "900 K": [0.053, 0.52, 4.9, null]}, "conductivity_over_relaxation_time_by_axis_1e18_per_ohm_m_s": {"a": {"300 K": [0.057, 0.57, 5.2, null], "600 K": [0.054, 0.54, 5.0, null], "900 K": [0.05, 0.5, 4.7, null]}, "c": {"300 K": [0.064, 0.64, 5.9, null], "600 K": [0.061, 0.61, 5.7, null], "900 K": [0.057, 0.57, 5.4, null]}}, "fermi_level_above_the_conduction_band_bottom_eV": {"300 K": [-0.05, 0.02, 0.16, null], "600 K": [-0.16, -0.04, 0.14, null], "900 K": [-0.29, -0.11, 0.12, null]}, "conductivity_mass_in_electron_masses": {"300 K": [0.47, 0.48, 0.52, null], "600 K": [0.5, 0.5, 0.54, null], "900 K": [0.54, 0.54, 0.57, null]}, "seebeck_mass_in_electron_masses": {"300 K": [0.46, 0.46, 0.47, null], "600 K": [0.46, 0.47, 0.47, null], "900 K": [0.47, 0.47, 0.47, null]}, "highest_power_factor_over_relaxation_time_1e10_W_per_m_K2_s": {"300 K": 2.7, "600 K": 7.3, "900 K": 12}, "doping_at_that_power_factor_per_cm3": {"300 K": 3e+19, "600 K": 7e+19, "900 K": 1e+20}, "seebeck_coefficient_at_that_power_factor_microvolt_per_K": {"300 K": -137, "600 K": -140, "900 K": -150}, "gap_of_these_bands_eV": 5.11}, "structure": {"cell": {"a": 9.095, "c": 14.392}, "sites": [["Cs", "4a", 0, 0, 0.25], ["Cs", "8h", 0.161, 0.661, 0], ["Zn", "4b", 0, 0.5, 0.25], ["Cl", "4c", 0, 0, 0], ["Cl", "16l", 0.1423, 0.6423, 0.342]], "relaxed_in": "r²SCAN+rVV10", "starting_structure": "a measured one from the Crystallography Open Database"}, "ground_state": {"method": "r²SCAN+rVV10", "program": "dft", "energy_above_hull_meV_per_atom": 0, "magnetic_order": "none"}, "notes_on_the_results": {"notes": ["The bands have a gap of 5.11 eV, against a gap of 5.14 eV without spin–orbit coupling.", "Within 0.3 eV of their bottom, the conduction bands have minima at Γ (one valley).", "A null Seebeck coefficient at one doping is where the Fermi level would lie over 0.5 eV beyond the gap, which wasn't calculated."]}, "run_times": {"this_property": ["r²SCAN single point, 2 runs (18 atoms): 13 s (16 k-points) and 20 s (75 k-points) on 4 vCPUs (AMD EPYC).", "r²SCAN single point with band energies (18 atoms, 16 k-points, bands at 37 k-points): 11 s on 16 vCPUs (AMD EPYC).", "r²SCAN single point with band energies (18 atoms, 16 k-points, bands at 17 k-points): 23 s on 4 vCPUs (AMD EPYC).", "r²SCAN+SOC single point with band energies, 3 runs (18 atoms, 16 k-points): from 14 s (bands at 17 k-points) to 71 s (bands at 67 k-points) on 16 vCPUs (AMD EPYC), summing to 1.7 min.", "BoltzTraP2, band interpolation and Boltzmann transport (18 atoms, 20 bands, 68 irreducible k-points): 5 s on 4 vCPUs (AMD EPYC).", "BoltzTraP2, band interpolation and search for valleys (18 atoms, 20 bands, 68 irreducible k-points): 2 s on 4 vCPUs (AMD EPYC).", "Together these used 35 vCPU-minutes."]}}